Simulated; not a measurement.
{"formula": "Hf2Ga3", "space_group": "Fdd2", "property": "orbital make-up of the electronic states", "method": {"name": "r²SCAN, with Löwdin's projections of the states", "program": "our DFT code", "known_error": "In our tests on 61 crystals, our DFT code and VASP agreed within 0.05 eV on a centre and 1 point on a share nine times in ten, but another choice of orbitals often changes a share by 10 to 60% of itself, and typically moves a centre by 0.1 eV, or by 0.3 for an early metal's d and 0.7 for a metal's p."}, "notes": ["Our DFT code projects the states on free atoms' orbitals, made orthogonal by Löwdin's method, and our own script averages over energy, so counts and shares are approximate.", "A shell's centre is the mean energy of the middle 80% of its filled states, over all its element's atoms, and its marks are the means around their 10% and 90% points. Its count includes its share of the bonds, so a formally empty shell has one too.", "Energies are from the Fermi level, and states are counted down to −17 eV. A shell may have gaps between its marks, so its centre is a mean and needn't be a level. Weight in a distant band can pull a mark far out, and the centre too.", "Densities of states are of both spins, and are converged to about 5%, except beside narrow peaks and in dips. Those at the Fermi level are averaged over about 0.1 eV, so beside a steep edge they take in its tail.", "The rest of the states lies in shells that aren't named, such as most elements' outer s, or in no orbital, as between the atoms. Most metals' empty p shells aren't projected on, so their neighbours' counts and shares take in part of that weight.", "These states are calculated without spin–orbit coupling, which would split Hf 5d."], "values": {"filled_shells": {"Hf 5d": {"electrons_per_atom": 3.1, "centre_eV": -2.05, "lower_mark_eV": -6.2, "upper_mark_eV": -0.3}, "Ga 4s": {"electrons_per_atom": 1.0, "centre_eV": -6.9, "lower_mark_eV": -10.2, "upper_mark_eV": -2.8}, "Ga 4p": {"electrons_per_atom": 2.2, "centre_eV": -3.51, "lower_mark_eV": -8.3, "upper_mark_eV": -1.0}}, "states_at_the_fermi_level_per_eV_per_atom": 0.42, "mean_states_per_eV_per_atom_in_ranges_from_the_fermi_level": {"−1.5 to 0 eV": 0.54, "−0.3 to 0 eV": 0.54, "0 to 0.3 eV": 0.33, "0 to 1.5 eV": 0.3}, "shares_at_the_fermi_level_percent": {"Hf 5d": 73, "Ga 4p": 21, "Ga 4s": 2, "the rest": 3}, "states_at_the_fermi_level_per_eV_per_atom_of_its_element": {"Hf 5d": 0.77, "Ga 4s": 0.013, "Ga 4p": 0.15}}, "structure": {"cell": {"a": 9.363, "b": 13.62, "c": 5.449}, "sites": [["Hf", "16b", 0.0689, 0.1977, 0], ["Ga", "8a", 0, 0, 0.1327], ["Ga", "16b", 0.0699, 0.1155, 0.5102]], "relaxed_in": "r²SCAN", "starting_structure": "a measured one from the Crystallography Open Database"}, "ground_state": {"method": "r²SCAN", "program": "our DFT code", "energy_above_hull_meV_per_atom": 0, "magnetic_order": "none"}, "notes_on_the_results": {"notes": ["Within 1.5 eV of the Fermi level the density of states, per eV and atom and averaged over about 0.1 eV, is highest (0.66) at −0.50 eV. It stays above half of that from −1.33 to +0.13 eV. Within 1.5 eV of the Fermi level it is lowest (0.14) at +0.80 eV."]}, "run_times": {"this_property": ["Our DFT code, r²SCAN single point with density of states (10 atoms, 8×8×8 k-mesh, 15×15×15 k-mesh for the density of states): 88 s on 16 vCPUs (AMD EPYC)."]}}